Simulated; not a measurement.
{"formula": "Mg2AgGaAl", "space_group": "P2_1/m", "property": "plasma frequency and Fermi velocity", "method": {"name": "r²SCAN", "program": "The DFT code and BoltzTraP2 26.3.1", "known_error": "In our tests on 28 metals, its plasma frequencies missed the measured ones by 13% in the median and were mostly too high, most of all in the magnets Fe and FeSn, at 1.7 and 2.6 times the measured."}, "notes": ["BoltzTraP2 interpolated the bands from 2270 irreducible k-points. The sums over the Fermi surface are at 300 K, without spin–orbit coupling. The plasma frequency is Drude's, unscreened. All electrons are taken to have one mean free path λ, which isn't calculated. Correlations that make electrons heavier are left out."], "structure": {"cell": {"a": 6.508, "b": 4.221, "c": 7.369, "beta": 110.86}, "sites": [["Mg", "2e", 0.0302, 0.25, 0.1902], ["Mg", "2e", 0.6294, 0.25, 0.4149], ["Ag", "2e", 0.0991, 0.25, 0.6174], ["Ga", "2e", 0.6433, 0.25, 0.8028], ["Al", "2e", 0.3418, 0.25, 0.9779]], "relaxed_in": "r²SCAN", "starting_structure": "a calculated one from the Alexandria database"}, "values": {"plasma_frequency_eV": 5.33, "rms_fermi_velocity_1e5_m_per_s": 9.25, "resistivity_times_mean_free_path_1e-16_ohm_m2": 16.7, "lowest_plasma_frequency_eV": 4.38, "highest_plasma_frequency_eV": 5.82, "resistivity_times_mean_free_path_along_best_axis_1e-16_ohm_m2": 14.5, "resistivity_times_mean_free_path_along_worst_axis_1e-16_ohm_m2": 24.1}, "ground_state": {"method": "r²SCAN", "program": "dft", "energy_above_hull_meV_per_atom": 45, "magnetic_order": "none"}, "notes_on_the_results": {"notes": ["The plasma frequency is 5.82 eV at 5° from a, 5.68 along b and 4.38 at 5° from the normal to the ab plane, with a root mean square of 5.33. On their own k-mesh, these sums have 0.24 states per eV and atom at the Fermi level.", "The resistivity times λ is 24.1 × 10⁻¹⁶ Ω m² at 5° from the normal to the ab plane and 14.5 across that direction, with a harmonic mean of 16.7."]}, "run_times": {"this_property": ["r²SCAN single point with band energies, 8 runs (10 atoms, 240 k-points): from 12 s (bands at 320 k-points) to 56 s (bands at 1,135 k-points) on 16 vCPUs, summing to 3.3 min.", "BoltzTraP2, band interpolation and Boltzmann transport, 4 runs (10 atoms, 6 bands): from 10 s (117 irreducible k-points) to 25 s (2,270 irreducible k-points) on 4 vCPUs (Intel Xeon), summing to 60 s.", "Together these used 57 vCPU-minutes."]}}